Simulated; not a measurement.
{"formula": "CdCr2O4", "space_group": "Fd-3m", "property": "band gap and magnetic moments under pressure", "method": {"name": "r²SCAN+U (U = 1 eV on Cr), from cells of slightly less and more volume with the shape and atoms relaxed, at 0 K", "program": "dft", "known_error": "In our tests of r²SCAN on nine mostly stiff crystals without moments, the gap's dE/d ln V was on average 1.0 eV from the measured one and its dE/dP 7 meV per GPa, though a soft crystal's error per GPa can be many times that, and those tests say nothing of a magnet's slopes."}, "notes": ["The remaining notes are on the crystal's structure and ground state.", "In our tests on oxides, the gap in r²SCAN with a U missed measured ones by 0.5 eV on average, and was about as often too wide as too narrow.", "r²SCAN+U can choose the wrong magnetic order, or give one to a crystal that really has none."], "values": {"gap_slope_with_pressure_meV_per_GPa": 8.4, "gap_slope_with_log_volume_eV": -1.56, "least_direct_gap_slope_with_log_volume_eV": -1.35, "log_moment_slope_with_log_volume": 0.2, "hydrostatic_bulk_modulus_GPa": 186}, "structure": {"origin_choice": 2, "cell": {"a": 8.625}, "sites": [["Cd", "8a", 0.125, 0.125, 0.125], ["Cr", "16d", 0.5, 0.5, 0.5], ["O", "32e", 0.2685, 0.2685, 0.2685]], "relaxed_in": "r²SCAN+U (U = 1 eV on Cr)", "starting_structure": "a measured one from the Crystallography Open Database"}, "ground_state": {"method": "r²SCAN+U", "program": "dft", "energy_above_hull_meV_per_atom": 0, "band_gap_eV": 2.52, "magnetic_order": "ferromagnetic"}, "notes_on_the_results": {"notes": ["With 2% less and more volume (steps of 0.02 in ln V), and the shape and atoms relaxed, in the same magnetic order, the pressure changes by +3.88 and −3.55 GPa, which is a bulk modulus of 186 GPa.", "The r²SCAN+U gap changes by +30 meV when squeezed and by −33 meV when stretched, so dE/d ln V is −1.56 eV and dE/dP is 8.4 meV per GPa.", "The least direct gap changes by +27 meV when squeezed and by −27 meV when stretched, so its dE/d ln V is −1.35 eV and its dE/dP is 7.2 meV per GPa.", "The integral of the spin density's size, which is 0.88 μB per atom, changes by −0.39% when squeezed and by +0.43% when stretched, so d ln m/d ln V is 0.20. The net moment doesn't change."]}, "run_times": {"this_property": ["r²SCAN+U relaxation in a fixed cell, 3 runs (14 atoms, 6×6×6 k-mesh, spin-polarised): from 9 s (2 steps) to 12 s (3 steps) on 16 vCPUs (AMD EPYC), summing to 32 s.", "r²SCAN+U single point with band energies, 3 runs (14 atoms, 6×6×6 k-mesh, bands at 25 k-points, spin-polarised): 15 s each on 4 vCPUs (AMD EPYC), summing to 45 s.", "Together these used 12 vCPU-minutes."]}}